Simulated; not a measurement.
{"material": "LaRh₂ on GaAs(110)", "family": "metallic compounds on III–V and II–VI semiconductors", "design": {"semiconductor": "GaAs", "face": "(110)", "contact": "LaRh2"}, "name": "LaRh₂ on GaAs(110)", "semiconductor": "GaAs", "semiconductor_face": "(110)", "contact": "LaRh2", "contact_structure": "relaxed from COD 1539384", "contact_space_group": "Fd-3m", "spin": "none, so any magnetic order is left out", "terminating_element": null, "segregated_element": null, "method": "Periodic cells of alternating semiconductor and contact, each with two interfaces and its own orientation of the contact, which takes the strain. The learned potential PET-MAD chose each cell's endings and arrangement. Our DFT code then relaxed all but the semiconductor's middle in r²SCAN (PAW, 480 eV). A barrier joins r²SCAN's Fermi level to the bulk's HSE06 band edges through the electrostatic potential in that middle, with spin–orbit coupling in the valence edge. It and the interface energy are means of the cell's two interfaces. The interface energy is against the bulk semiconductor and the strained contact, whose strain energy is the learned potential's, at the chemical potentials given, which are in the middle of any range that is left free, and against the pure element for any added atoms. That with no reservoir has each cell at the potentials that favour it least, of those that the two crystals allow. A relaxation has settled once its forces are under 0.12 eV/Å and the next step promises under 0.03 eV, or once they are under 0.35 eV/Å and two steps have gained under 0.03 eV.", "check_against_measurements": {"summary": "This method failed its comparison with measurements on such contacts. Against 47 published barriers of cleanly laid contacts on III–V crystals, nearly all pure metals and two on an antimony-covered face, it was 0.30 eV off (root mean square), and 0.19 eV too low on average. The difference between two contacts on one crystal was 0.22 eV off, which is worse than the 0.17 eV of predicting none, though the difference between two semiconductors under one metal did beat that. These compounds, the ordered alloys and interface energies are unchecked. So these values are this method's, and aren't known to be a real contact's.", "properties": {}}, "notes": ["arsenic's chemical potential is against its layers as r²SCAN relaxed them, which lie much further apart than in grey arsenic", "every interface is clean and at 0 K; the search lets the outer 3 to 4 Å of each crystal mix, which for a reactive metal can take up most or all of the contact, as that may be only 11 Å thick", "the search is short and can miss the lowest arrangement, and the barriers have no image lowering or band bending", "the k-mesh is shifted to leave out the zone's centre, so states at a band's very edge aren't sampled; a negative barrier means that the Fermi level lies in the band, and its size is rough", "VASP supplied the band edges' small steps from the k-mesh to the true extrema, and the spin–orbit shift"], "caution": "Some of these results are doubtful; see the notes after them.", "electron_barrier_eV": 0.6, "hole_barrier_eV": 0.63, "hse06_band_gap_eV": 1.23, "interface_energy_J_per_m2": -0.17, "interface_energy_with_no_reservoir_J_per_m2": 0.45, "values_are": "means over the cells", "cells_without_a_result": 0, "barrier_standard_error_eV": 0.08, "barrier_standard_error_is": "from the 0.14 eV by which such a contact's cells usually scatter", "chemical_potentials_against_the_elements_eV": {"Ga": -0.45, "As": -0.45, "La": -1.1, "Rh": -0.55}, "cells": [{"contact_face": "(110)", "contact_strains_percent": [4.8, 4.8], "area_angstrom2": 45.5, "formula": "As29Ga30La12Rh18", "electron_barrier_eV": 0.75, "hole_barrier_eV": 0.47, "interface_energy_J_per_m2": -0.45, "k_mesh": [6, 4, 1], "largest_force_eV_per_angstrom": 0.051, "relaxation_settled": true, "thickest_mixed_layer_angstrom": 4.1, "contact_atoms": 30, "contact_atoms_over_3.6_angstrom_from_the_semiconductors": 12, "structure_from_the_learned_potential": {"lattice_angstrom": [[0.0, 5.671, 0.0], [-8.019, 0.0, 0.0], [2.417, -1.31, 43.14]], "species": ["Rh", "La", "Rh", "La", "As", "Rh", "Ga", "Rh", "Ga", "As", "La", "La", "Ga", "Rh", "As", "Ga", "As", "Ga", "As", "Ga", "As", "Ga", "Ga", "Ga", "As", "As", "Ga", "As", "Ga", "As", "Ga", "As", "Ga", "As", "Ga", "As", "Ga", "As", "Ga", "As", "Ga", "As", "Ga", "As", "Ga", "As", "Ga", "As", "Ga", "As", "Ga", "As", "Ga", "As", "As", "As", "Ga", "Ga", "Ga", "Ga", "As", "As", "As", "As", "La", "La", "Ga", "Ga", "Ga", "Rh", "As", "La", "Rh", "La", "Rh", "Rh", "Rh", "Rh", "Rh", "La", "La", "Rh", "Rh", "Rh", "Rh", "La", "La", "Rh", "Rh"], "cartesian_positions_angstrom": [[-7.161, 3.244, -18.88], [-2.34, 1.741, -18.72], [-7.342, 0.461, -18.538], [-4.636, 4.572, -18.46], [-0.904, 4.462, -17.585], [-5.194, 1.791, -17.381], [-7.563, 2.257, -16.637], [-1.164, 0.599, -15.993], [-3.631, 0.751, -15.862], [-5.324, 2.738, -15.052], [-2.414, 3.673, -14.82], [-6.637, 5.49, -14.734], [-1.878, 0.922, -13.664], [-4.435, 0.927, -13.52], [-0.024, 4.257, -12.239], [-5.852, 2.757, -12.21], [-4.028, 4.496, -12.141], [-2.007, 2.785, -11.919], [-6.012, 1.446, -10.088], [0.021, 5.645, -10.122], [-1.994, 1.415, -9.938], [-4.014, 5.69, -9.99], [-6.033, 2.824, -8.034], [-1.987, 2.871, -7.977], [-8.007, 4.279, -8.055], [-4.02, 4.242, -8.017], [-4.01, 0.0, -6.015], [-6.015, 1.418, -6.015], [0.0, 0.0, -6.015], [-2.005, 1.418, -6.015], [-2.005, 2.835, -4.01], [-4.01, 4.253, -4.01], [-6.015, 2.835, -4.01], [0.0, 4.253, -4.01], [0.0, 0.0, -2.005], [-2.005, 1.418, -2.005], [-4.01, 0.0, -2.005], [-6.015, 1.418, -2.005], [-6.015, 2.835, 0.0], [0.0, 4.253, 0.0], [-2.005, 2.835, 0.0], [-4.01, 4.253, 0.0], [-4.01, 0.0, 2.005], [-6.015, 1.418, 2.005], [0.0, 0.0, 2.005], [-2.005, 1.418, 2.005], [-2.005, 2.835, 4.01], [-4.01, 4.253, 4.01], [-6.015, 2.835, 4.01], [0.0, 4.253, 4.01], [0.0, 0.0, 6.015], [-2.005, 1.418, 6.015], [-4.01, 0.0, 6.015], [-6.015, 1.418, 6.015], [-0.006, 4.204, 7.958], [-4.009, 4.212, 7.967], [-6.013, 2.804, 8.075], [-2.013, 2.79, 8.087], [-8.016, 5.711, 9.823], [-4.013, 5.711, 9.848], [-6.011, 1.482, 10.167], [-2.01, 1.47, 10.183], [-7.931, 4.31, 11.826], [-4.131, 4.285, 11.868], [-7.969, 1.491, 12.756], [-4.045, 1.503, 12.877], [-2.05, 4.523, 13.064], [-6.031, 4.476, 13.518], [-1.132, 3.234, 14.919], [-6.688, 2.918, 15.29], [-2.5, 0.385, 15.474], [-6.255, 0.317, 16.399], [-0.833, 1.715, 16.759], [-4.026, 3.17, 16.7], [-0.877, 4.615, 16.851], [-3.101, 6.0, 17.876], [-6.883, 3.192, 17.985], [-4.943, 1.743, 19.239], [-4.953, 4.62, 19.239], [-1.838, 3.172, 19.249], [-7.937, 6.021, 19.362], [-6.907, 3.164, 20.592], [-2.909, 6.043, 20.501], [-0.951, 4.579, 21.857], [-0.942, 1.804, 21.868], [-5.805, 6.018, 21.873], [-3.942, 3.214, 21.784], [-2.875, 5.972, 23.118], [-7.085, 3.227, 23.204]]}, "structure_relaxed_in_r2scan": {"lattice_angstrom": [[0.0, 5.671, 0.0], [-8.019, 0.0, 0.0], [2.369, -1.233, 43.087]], "species": ["Rh", "La", "Rh", "La", "As", "Rh", "Ga", "Rh", "Ga", "As", "La", "La", "Ga", "Rh", "As", "Ga", "As", "Ga", "As", "Ga", "As", "Ga", "Ga", "Ga", "As", "As", "Ga", "As", "Ga", "As", "Ga", "As", "Ga", "As", "Ga", "As", "Ga", "As", "Ga", "As", "Ga", "As", "Ga", "As", "Ga", "As", "Ga", "As", "Ga", "As", "Ga", "As", "Ga", "As", "As", "As", "Ga", "Ga", "Ga", "Ga", "As", "As", "As", "As", "La", "La", "Ga", "Ga", "Ga", "Rh", "As", "La", "Rh", "La", "Rh", "Rh", "Rh", "Rh", "Rh", "La", "La", "Rh", "Rh", "Rh", "Rh", "La", "La", "Rh", "Rh"], "cartesian_positions_angstrom": [[-7.125, 3.212, -18.911], [-2.359, 1.669, -18.79], [-7.342, 0.424, -18.46], [-4.601, 4.56, -18.532], [-0.915, 4.438, -17.626], [-5.25, 1.79, -17.344], [-7.594, 2.258, -16.638], [-1.144, 0.554, -15.954], [-3.632, 0.688, -15.916], [-5.222, 2.694, -14.994], [-2.341, 3.579, -14.916], [-6.582, 5.446, -14.722], [-1.764, 0.865, -13.596], [-4.327, 0.882, -13.505], [-0.076, 4.304, -12.239], [-5.818, 2.737, -12.239], [-4.013, 4.472, -12.126], [-2.053, 2.792, -11.924], [-6.041, 1.45, -10.083], [-0.019, 5.659, -10.129], [-2.02, 1.433, -9.928], [-4.03, 5.695, -9.999], [-6.045, 2.831, -8.036], [-1.998, 2.881, -7.972], [-8.017, 4.29, -8.056], [-4.035, 4.25, -8.016], [-4.01, 0.0, -6.015], [-6.015, 1.418, -6.015], [0.0, 0.0, -6.015], [-2.005, 1.418, -6.015], [-2.005, 2.835, -4.01], [-4.01, 4.253, -4.01], [-6.015, 2.835, -4.01], [0.0, 4.253, -4.01], [0.0, 0.0, -2.005], [-2.005, 1.418, -2.005], [-4.01, 0.0, -2.005], [-6.015, 1.418, -2.005], [-6.015, 2.835, 0.0], [0.0, 4.253, 0.0], [-2.005, 2.835, 0.0], [-4.01, 4.253, 0.0], [-4.01, 0.0, 2.005], [-6.015, 1.418, 2.005], [0.0, 0.0, 2.005], [-2.005, 1.418, 2.005], [-2.005, 2.835, 4.01], [-4.01, 4.253, 4.01], [-6.015, 2.835, 4.01], [0.0, 4.253, 4.01], [0.0, 0.0, 6.015], [-2.005, 1.418, 6.015], [-4.01, 0.0, 6.015], [-6.015, 1.418, 6.015], [0.008, 4.2, 7.959], [-3.993, 4.21, 7.964], [-5.998, 2.804, 8.078], [-1.998, 2.78, 8.102], [-7.99, 5.712, 9.832], [-3.99, 5.706, 9.855], [-5.98, 1.487, 10.156], [-1.98, 1.464, 10.205], [-7.882, 4.322, 11.851], [-4.085, 4.26, 11.858], [-7.834, 1.542, 12.794], [-3.955, 1.499, 12.896], [-1.996, 4.56, 13.068], [-5.957, 4.523, 13.541], [-1.34, 3.116, 14.926], [-6.841, 2.954, 15.254], [-2.532, 0.441, 15.442], [-6.29, 0.319, 16.423], [-0.871, 1.711, 16.817], [-4.114, 3.174, 16.7], [-0.952, 4.595, 16.776], [-3.137, 5.984, 17.838], [-6.919, 3.196, 17.932], [-4.957, 1.768, 19.19], [-4.979, 4.64, 19.198], [-1.886, 3.204, 19.212], [-7.899, 6.02, 19.366], [-6.948, 3.174, 20.532], [-2.936, 6.072, 20.468], [-0.937, 4.617, 21.786], [-0.969, 1.817, 21.819], [-5.777, 6.052, 21.852], [-3.934, 3.221, 21.711], [-2.873, 5.937, 23.099], [-7.123, 3.227, 23.133]]}}, {"contact_face": "(100)", "contact_strains_percent": [4.8, -1.2], "area_angstrom2": 91.0, "formula": "As52Ga48La26Rh41", "electron_barrier_eV": 0.53, "hole_barrier_eV": 0.7, "interface_energy_J_per_m2": -0.1, "k_mesh": [6, 2, 1], "largest_force_eV_per_angstrom": 0.082, "relaxation_settled": true, "thickest_mixed_layer_angstrom": 2.8, "contact_atoms": 67, "contact_atoms_over_3.6_angstrom_from_the_semiconductors": 39, "structure_from_the_learned_potential": {"lattice_angstrom": [[0.0, 5.671, 0.0], [-16.039, 0.0, 0.0], [-0.836, 0.442, 39.598]], "species": ["Rh", "Rh", "Rh", "Rh", "Rh", "Rh", "La", "La", "La", "Rh", "Rh", "Rh", "Ga", "Rh", "Rh", "La", "La", "La", "As", "As", "As", "As", "Ga", "La", "As", "As", "As", "As", "Ga", "Ga", "Ga", "Ga", "Ga", "Ga", "Ga", "As", "Ga", "As", "As", "As", "Ga", "As", "Ga", "As", "Ga", "As", "Ga", "As", "Ga", "As", "Ga", "As", "Ga", "As", "Ga", "As", "Ga", "As", "Ga", "As", "Ga", "As", "Ga", "As", "Ga", "As", "Ga", "As", "Ga", "As", "Ga", "As", "Ga", "As", "Ga", "As", "Ga", "As", "Ga", "As", "Ga", "As", "Ga", "As", "Ga", "As", "Ga", "As", "Ga", "As", "Ga", "As", "Ga", "As", "Ga", "As", "As", "As", "As", "As", "Ga", "Ga", "Ga", "Ga", "As", "Ga", "Ga", "Ga", "Ga", "As", "As", "As", "La", "Ga", "As", "As", "Ga", "As", "As", "La", "La", "La", "Rh", "Rh", "Rh", "Rh", "Rh", "Rh", "La", "La", "La", "Rh", "Rh", "Rh", "Rh", "Rh", "Rh", "La", "La", "La", "Rh", "Rh", "Rh", "Rh", "Rh", "Rh", "La", "La", "La", "Rh", "Rh", "Rh", "Rh", "Rh", "Rh", "La", "La", "La", "Rh", "Rh", "Rh", "Rh", "Rh", "Rh", "La", "La", "La"], "cartesian_positions_angstrom": [[-11.385, 1.832, -16.001], [-3.311, 1.778, -15.932], [-14.076, 1.788, -16.038], [-8.706, 1.876, -15.865], [-0.685, 1.74, -15.931], [-5.953, 1.838, -15.831], [-15.513, 4.584, -15.24], [-10.14, 4.789, -15.131], [-4.794, 4.486, -14.963], [-12.784, 3.188, -14.185], [-12.762, 0.436, -14.159], [-1.931, 0.284, -14.067], [-7.268, 0.908, -13.984], [-1.86, 3.197, -14.017], [-7.331, 3.45, -13.931], [-10.336, 2.009, -13.002], [-3.985, 1.682, -12.834], [-15.368, 1.73, -12.869], [-14.107, 4.56, -12.608], [-8.587, 5.014, -12.482], [-3.43, 4.519, -12.23], [-11.716, 4.734, -12.256], [-0.803, 4.583, -12.154], [-6.182, 4.075, -11.119], [-1.902, 1.659, -10.16], [-5.923, 1.303, -10.105], [-14.083, 1.473, -10.104], [-10.15, 1.709, -9.997], [-8.287, 5.932, -10.036], [-0.051, 5.664, -9.982], [-3.645, 5.706, -9.91], [-12.061, 5.802, -9.939], [-6.005, 2.749, -8.04], [-14.066, 2.796, -8.057], [-1.959, 2.803, -8.026], [-8.009, 4.274, -8.115], [-10.055, 2.921, -7.932], [-3.988, 4.196, -8.023], [-12.069, 4.272, -8.023], [-0.006, 4.252, -8.002], [-12.029, 0.0, -6.015], [-14.034, 1.418, -6.015], [-8.019, 0.0, -6.015], [-10.024, 1.418, -6.015], [-4.01, 0.0, -6.015], [-6.015, 1.418, -6.015], [0.0, 0.0, -6.015], [-2.005, 1.418, -6.015], [-10.024, 2.835, -4.01], [-12.029, 4.253, -4.01], [-6.015, 2.835, -4.01], [-8.019, 4.253, -4.01], [-2.005, 2.835, -4.01], [-4.01, 4.253, -4.01], [-14.034, 2.835, -4.01], [0.0, 4.253, -4.01], [-8.019, 0.0, -2.005], [-10.024, 1.418, -2.005], [-4.01, 0.0, -2.005], [-6.015, 1.418, -2.005], [0.0, 0.0, -2.005], [-2.005, 1.418, -2.005], [-12.029, 0.0, -2.005], [-14.034, 1.418, -2.005], [-6.015, 2.835, 0.0], [-8.019, 4.253, 0.0], [-2.005, 2.835, 0.0], [-4.01, 4.253, 0.0], [-14.034, 2.835, 0.0], [0.0, 4.253, 0.0], [-10.024, 2.835, 0.0], [-12.029, 4.253, 0.0], [-4.01, 0.0, 2.005], [-6.015, 1.418, 2.005], [0.0, 0.0, 2.005], [-2.005, 1.418, 2.005], [-12.029, 0.0, 2.005], [-14.034, 1.418, 2.005], [-8.019, 0.0, 2.005], [-10.024, 1.418, 2.005], [-2.005, 2.835, 4.01], [-4.01, 4.253, 4.01], [-14.034, 2.835, 4.01], [0.0, 4.253, 4.01], [-10.024, 2.835, 4.01], [-12.029, 4.253, 4.01], [-6.015, 2.835, 4.01], [-8.019, 4.253, 4.01], [0.0, 0.0, 6.015], [-2.005, 1.418, 6.015], [-12.029, 0.0, 6.015], [-14.034, 1.418, 6.015], [-8.019, 0.0, 6.015], [-10.024, 1.418, 6.015], [-4.01, 0.0, 6.015], [-6.015, 1.418, 6.015], [-4.016, 4.282, 8.02], [-16.041, 4.168, 8.039], [-8.064, 4.285, 8.059], [-11.978, 4.224, 8.088], [-6.044, 2.978, 7.868], [-2.053, 2.839, 7.972], [-10.0, 2.765, 8.064], [-13.966, 2.785, 8.053], [-6.058, 1.489, 9.752], [-4.124, 5.697, 10.005], [-0.205, 5.582, 10.018], [-7.996, 5.7, 10.088], [-11.872, 5.66, 10.103], [-13.976, 1.291, 10.002], [-2.212, 1.518, 10.005], [-9.979, 1.527, 10.198], [0.004, 2.656, 11.498], [-5.873, 2.326, 11.947], [-7.412, 4.997, 12.455], [-4.121, 5.086, 12.423], [-1.316, 5.223, 12.446], [-11.714, 5.023, 12.595], [-14.636, 5.093, 12.652], [-8.861, 2.212, 13.048], [-13.084, 2.187, 13.145], [-2.941, 2.282, 13.317], [-5.744, 0.818, 13.851], [-0.017, 0.977, 14.064], [-0.033, 3.7, 14.177], [-5.69, 3.663, 13.896], [-10.897, 0.784, 14.402], [-10.89, 3.625, 14.399], [-8.328, 5.054, 15.244], [-13.421, 5.056, 15.45], [-2.836, 5.114, 15.215], [-4.249, 2.251, 15.85], [-6.912, 2.24, 15.943], [-1.498, 2.25, 15.989], [-14.842, 2.243, 16.13], [-9.534, 2.222, 16.234], [-12.171, 2.221, 16.307], [-10.805, 5.076, 17.351], [-5.578, 5.092, 16.93], [-0.182, 5.086, 17.058], [-8.105, 3.65, 18.01], [-2.931, 3.66, 17.85], [-13.565, 3.644, 18.091], [-8.094, 0.837, 18.012], [-2.927, 0.825, 17.854], [-13.586, 0.833, 18.089], [-10.821, 2.248, 19.049], [-5.511, 2.252, 18.768], [-0.258, 2.247, 18.854], [-6.835, 5.08, 19.902], [-1.564, 5.065, 19.76], [-12.223, 5.086, 19.958], [-9.491, 5.094, 19.904], [-4.221, 5.066, 19.8], [-14.936, 5.061, 19.892], [-8.077, 2.283, 20.899], [-2.916, 2.218, 20.797], [-13.594, 2.237, 20.846], [-5.524, 0.819, 21.796], [-0.293, 0.832, 21.675], [-10.814, 0.868, 21.776], [-5.519, 3.629, 21.771], [-0.308, 3.617, 21.672], [-10.832, 3.688, 21.785], [-8.218, 5.139, 22.666], [-3.008, 5.055, 22.611], [-13.626, 5.073, 22.604]]}, "structure_relaxed_in_r2scan": {"lattice_angstrom": [[0.0, 5.671, 0.0], [-16.039, 0.0, 0.0], [-0.816, 0.443, 39.537]], "species": ["Rh", "Rh", "Rh", "Rh", "Rh", "Rh", "La", "La", "La", "Rh", "Rh", "Rh", "Ga", "Rh", "Rh", "La", "La", "La", "As", "As", "As", "As", "Ga", "La", "As", "As", "As", "As", "Ga", "Ga", "Ga", "Ga", "Ga", "Ga", "Ga", "As", "Ga", "As", "As", "As", "Ga", "As", "Ga", "As", "Ga", "As", "Ga", "As", "Ga", "As", "Ga", "As", "Ga", "As", "Ga", "As", "Ga", "As", "Ga", "As", "Ga", "As", "Ga", "As", "Ga", "As", "Ga", "As", "Ga", "As", "Ga", "As", "Ga", "As", "Ga", "As", "Ga", "As", "Ga", "As", "Ga", "As", "Ga", "As", "Ga", "As", "Ga", "As", "Ga", "As", "Ga", "As", "Ga", "As", "Ga", "As", "As", "As", "As", "As", "Ga", "Ga", "Ga", "Ga", "As", "Ga", "Ga", "Ga", "Ga", "As", "As", "As", "La", "Ga", "As", "As", "Ga", "As", "As", "La", "La", "La", "Rh", "Rh", "Rh", "Rh", "Rh", "Rh", "La", "La", "La", "Rh", "Rh", "Rh", "Rh", "Rh", "Rh", "La", "La", "La", "Rh", "Rh", "Rh", "Rh", "Rh", "Rh", "La", "La", "La", "Rh", "Rh", "Rh", "Rh", "Rh", "Rh", "La", "La", "La", "Rh", "Rh", "Rh", "Rh", "Rh", "Rh", "La", "La", "La"], "cartesian_positions_angstrom": [[-11.384, 1.828, -15.98], [-3.299, 1.806, -15.865], [-14.074, 1.795, -16.002], [-8.709, 1.81, -15.866], [-0.639, 1.707, -15.879], [-5.911, 1.843, -15.737], [-15.439, 4.602, -15.251], [-10.191, 4.771, -15.139], [-4.712, 4.58, -15.058], [-12.782, 3.173, -14.161], [-12.749, 0.462, -14.128], [-1.949, 0.289, -14.056], [-7.292, 0.81, -14.018], [-1.829, 3.202, -14.054], [-7.325, 3.439, -13.895], [-10.279, 2.017, -13.019], [-4.047, 1.736, -12.897], [-15.405, 1.758, -12.857], [-14.088, 4.58, -12.593], [-8.65, 5.026, -12.481], [-3.434, 4.573, -12.243], [-11.672, 4.743, -12.277], [-0.83, 4.604, -12.194], [-6.185, 4.056, -11.242], [-1.924, 1.698, -10.173], [-5.932, 1.313, -10.075], [-14.097, 1.452, -10.096], [-10.149, 1.692, -10.001], [-8.266, 5.922, -9.97], [-0.092, 5.661, -9.994], [-3.671, 5.748, -9.902], [-12.061, 5.787, -9.96], [-6.001, 2.765, -8.03], [-14.066, 2.788, -8.066], [-1.968, 2.814, -8.027], [-8.008, 4.26, -8.087], [-10.061, 2.912, -7.945], [-3.989, 4.219, -8.018], [-12.072, 4.269, -8.019], [-0.005, 4.253, -7.997], [-12.029, 0.0, -6.015], [-14.034, 1.418, -6.015], [-8.019, 0.0, -6.015], [-10.024, 1.418, -6.015], [-4.01, 0.0, -6.015], [-6.015, 1.418, -6.015], [0.0, 0.0, -6.015], [-2.005, 1.418, -6.015], [-10.024, 2.835, -4.01], [-12.029, 4.253, -4.01], [-6.015, 2.835, -4.01], [-8.019, 4.253, -4.01], [-2.005, 2.835, -4.01], [-4.01, 4.253, -4.01], [-14.034, 2.835, -4.01], [0.0, 4.253, -4.01], [-8.019, 0.0, -2.005], [-10.024, 1.418, -2.005], [-4.01, 0.0, -2.005], [-6.015, 1.418, -2.005], [0.0, 0.0, -2.005], [-2.005, 1.418, -2.005], [-12.029, 0.0, -2.005], [-14.034, 1.418, -2.005], [-6.015, 2.835, 0.0], [-8.019, 4.253, 0.0], [-2.005, 2.835, 0.0], [-4.01, 4.253, 0.0], [-14.034, 2.835, 0.0], [0.0, 4.253, 0.0], [-10.024, 2.835, 0.0], [-12.029, 4.253, 0.0], [-4.01, 0.0, 2.005], [-6.015, 1.418, 2.005], [0.0, 0.0, 2.005], [-2.005, 1.418, 2.005], [-12.029, 0.0, 2.005], [-14.034, 1.418, 2.005], [-8.019, 0.0, 2.005], [-10.024, 1.418, 2.005], [-2.005, 2.835, 4.01], [-4.01, 4.253, 4.01], [-14.034, 2.835, 4.01], [0.0, 4.253, 4.01], [-10.024, 2.835, 4.01], [-12.029, 4.253, 4.01], [-6.015, 2.835, 4.01], [-8.019, 4.253, 4.01], [0.0, 0.0, 6.015], [-2.005, 1.418, 6.015], [-12.029, 0.0, 6.015], [-14.034, 1.418, 6.015], [-8.019, 0.0, 6.015], [-10.024, 1.418, 6.015], [-4.01, 0.0, 6.015], [-6.015, 1.418, 6.015], [-4.027, 4.29, 8.008], [-16.049, 4.192, 8.018], [-8.058, 4.292, 8.055], [-11.998, 4.22, 8.076], [-6.042, 2.957, 7.892], [-2.057, 2.848, 7.976], [-10.005, 2.778, 8.06], [-13.99, 2.768, 8.076], [-6.062, 1.503, 9.798], [-4.126, 5.693, 10.013], [-0.302, 5.548, 10.036], [-8.007, 5.706, 10.094], [-11.89, 5.654, 10.097], [-14.017, 1.246, 10.005], [-2.23, 1.548, 10.004], [-10.002, 1.527, 10.16], [0.008, 2.634, 11.518], [-5.859, 2.416, 11.997], [-7.382, 4.958, 12.45], [-4.122, 5.09, 12.435], [-1.321, 5.209, 12.487], [-11.701, 4.993, 12.604], [-14.588, 5.049, 12.73], [-8.91, 2.202, 12.982], [-13.093, 2.175, 13.139], [-2.878, 2.292, 13.375], [-5.71, 0.846, 13.863], [-0.039, 0.938, 14.136], [-0.075, 3.692, 14.235], [-5.597, 3.66, 14.003], [-10.85, 0.787, 14.386], [-10.829, 3.614, 14.411], [-8.251, 5.051, 15.277], [-13.374, 5.044, 15.46], [-2.851, 5.114, 15.246], [-4.252, 2.206, 15.89], [-6.93, 2.246, 15.932], [-1.53, 2.245, 15.983], [-14.848, 2.246, 16.073], [-9.525, 2.21, 16.266], [-12.195, 2.209, 16.213], [-10.757, 5.077, 17.309], [-5.556, 5.066, 16.983], [-0.189, 5.097, 17.073], [-8.06, 3.615, 18.042], [-2.933, 3.648, 17.869], [-13.546, 3.641, 18.031], [-8.055, 0.842, 18.033], [-2.929, 0.824, 17.89], [-13.588, 0.844, 18.032], [-10.807, 2.253, 19.005], [-5.495, 2.218, 18.797], [-0.273, 2.25, 18.833], [-6.834, 5.062, 19.935], [-1.542, 5.068, 19.726], [-12.212, 5.106, 19.896], [-9.498, 5.088, 19.85], [-4.2, 5.049, 19.84], [-14.902, 5.054, 19.854], [-8.095, 2.23, 20.884], [-2.904, 2.209, 20.808], [-13.587, 2.246, 20.78], [-5.511, 0.803, 21.801], [-0.264, 0.84, 21.625], [-10.813, 0.868, 21.734], [-5.514, 3.611, 21.758], [-0.285, 3.629, 21.642], [-10.835, 3.687, 21.752], [-8.219, 5.058, 22.602], [-2.877, 5.039, 22.56], [-13.602, 5.086, 22.532]]}}, {"contact_face": "(100)", "contact_strains_percent": [4.8, -1.2], "area_angstrom2": 90.9, "formula": "As51Ga51La25Rh40", "electron_barrier_eV": 0.52, "hole_barrier_eV": 0.71, "interface_energy_J_per_m2": 0.05, "rough_electron_barriers_at_the_semiconductors_upper_and_lower_faces_from_the_field_in_its_middle_eV": [0.43, 0.61], "k_mesh": [4, 2, 1], "largest_force_eV_per_angstrom": 0.058, "relaxation_settled": true, "thickest_mixed_layer_angstrom": 3.3, "contact_atoms": 65, "contact_atoms_over_3.6_angstrom_from_the_semiconductors": 35, "structure_from_the_learned_potential": {"lattice_angstrom": [[-8.019, 0.0, 0.0], [-4.01, -11.341, 0.0], [-3.048, 1.522, 39.653]], "species": ["Rh", "Rh", "Rh", "Rh", "Rh", "Rh", "La", "La", "La", "As", "Rh", "Rh", "Rh", "Rh", "Rh", "La", "La", "As", "La", "Ga", "As", "Ga", "Ga", "As", "As", "As", "As", "Ga", "Ga", "Ga", "Ga", "Ga", "Ga", "Ga", "As", "Ga", "As", "As", "As", "Ga", "As", "Ga", "As", "Ga", "As", "Ga", "As", "Ga", "As", "Ga", "As", "Ga", "As", "Ga", "As", "Ga", "As", "Ga", "As", "Ga", "As", "Ga", "As", "Ga", "As", "Ga", "As", "Ga", "As", "Ga", "As", "Ga", "As", "Ga", "As", "Ga", "As", "Ga", "As", "Ga", "As", "Ga", "As", "Ga", "As", "Ga", "As", "Ga", "As", "Ga", "As", "Ga", "As", "Ga", "As", "As", "As", "As", "Ga", "As", "Ga", "Ga", "Ga", "Ga", "Ga", "Ga", "As", "As", "As", "Ga", "As", "La", "As", "La", "Ga", "Ga", "As", "Ga", "Ga", "La", "La", "As", "Rh", "Rh", "Rh", "Rh", "Rh", "As", "La", "La", "La", "Rh", "Rh", "Rh", "Rh", "Rh", "Rh", "La", "La", "La", "Rh", "Rh", "Rh", "Rh", "Rh", "Rh", "La", "La", "La", "Rh", "Rh", "Rh", "Rh", "Rh", "Rh", "La", "La", "La", "Rh", "Rh", "Rh", "Rh", "Rh", "Rh", "La", "La", "La"], "cartesian_positions_angstrom": [[-9.738, -7.119, -15.902], [-7.691, -9.012, -15.928], [-5.64, -10.776, -15.855], [-3.87, -5.152, -15.853], [-5.797, -3.256, -15.745], [-7.721, -1.337, -15.689], [-6.767, -6.368, -15.12], [-2.773, -2.283, -15.004], [-10.461, -9.857, -14.827], [-3.511, -6.919, -14.192], [-5.462, -8.768, -14.028], [-9.843, -5.075, -13.967], [-7.618, -10.742, -13.93], [-5.768, -1.341, -13.798], [-7.734, -3.232, -13.702], [-0.905, -0.02, -12.9], [-4.876, -4.206, -12.862], [-7.887, -5.585, -12.54], [-7.822, -8.682, -12.162], [-1.725, -3.262, -12.208], [-3.86, -1.184, -12.224], [-4.663, -7.619, -11.984], [-6.977, -2.076, -11.643], [-10.016, -9.842, -10.234], [-5.869, -9.985, -10.097], [-2.189, -4.253, -10.015], [-6.07, -4.027, -9.99], [-3.977, 0.002, -10.016], [-4.166, -5.846, -10.089], [-8.071, -5.451, -10.041], [-7.788, -0.21, -9.983], [-10.006, -8.55, -8.1], [-5.989, -8.559, -8.055], [-2.053, -2.83, -8.007], [-7.999, -7.094, -8.147], [-5.983, -2.793, -7.928], [-4.011, -1.381, -8.01], [-4.012, -7.113, -8.013], [-8.018, -1.459, -7.944], [-8.019, -5.671, -6.015], [-10.024, -9.924, -6.015], [-4.01, -5.671, -6.015], [-6.015, -9.924, -6.015], [-4.01, 0.0, -6.015], [-6.015, -4.253, -6.015], [0.0, 0.0, -6.015], [-2.005, -4.253, -6.015], [-6.015, -2.835, -4.01], [-8.019, -7.088, -4.01], [-2.005, -2.835, -4.01], [-4.01, -7.088, -4.01], [-6.015, -8.506, -4.01], [-4.01, -1.418, -4.01], [-10.024, -8.506, -4.01], [-8.019, -1.418, -4.01], [-4.01, 0.0, -2.005], [-6.015, -4.253, -2.005], [0.0, 0.0, -2.005], [-2.005, -4.253, -2.005], [-4.01, -5.671, -2.005], [-6.015, -9.924, -2.005], [-8.019, -5.671, -2.005], [-10.024, -9.924, -2.005], [-6.015, -8.506, 0.0], [-4.01, -1.418, 0.0], [-10.024, -8.506, 0.0], [-8.019, -1.418, 0.0], [-2.005, -2.835, 0.0], [-4.01, -7.088, 0.0], [-6.015, -2.835, 0.0], [-8.019, -7.088, 0.0], [-4.01, -5.671, 2.005], [-6.015, -9.924, 2.005], [-8.019, -5.671, 2.005], [-10.024, -9.924, 2.005], [0.0, 0.0, 2.005], [-2.005, -4.253, 2.005], [-4.01, 0.0, 2.005], [-6.015, -4.253, 2.005], [-2.005, -2.835, 4.01], [-4.01, -7.088, 4.01], [-6.015, -2.835, 4.01], [-8.019, -7.088, 4.01], [-10.024, -8.506, 4.01], [-8.019, -1.418, 4.01], [-6.015, -8.506, 4.01], [-4.01, -1.418, 4.01], [0.0, 0.0, 6.015], [-2.005, -4.253, 6.015], [-4.01, 0.0, 6.015], [-6.015, -4.253, 6.015], [-8.019, -5.671, 6.015], [-10.024, -9.924, 6.015], [-4.01, -5.671, 6.015], [-6.015, -9.924, 6.015], [-4.059, -1.494, 7.924], [-3.967, -7.14, 7.964], [-8.042, -7.082, 8.056], [-6.006, -8.457, 8.009], [-8.0, -1.384, 8.13], [-2.012, -2.8, 7.998], [-9.972, -8.543, 8.022], [-6.069, -2.913, 8.033], [-8.14, -11.421, 9.844], [-4.064, -5.729, 9.907], [-7.826, 0.226, 10.101], [-5.867, -9.763, 10.098], [-6.092, -4.424, 9.995], [-2.149, -4.195, 10.036], [-8.169, -5.832, 10.17], [-9.824, -9.701, 10.176], [-7.916, -2.614, 11.365], [-3.72, -6.832, 12.06], [-2.891, 0.138, 12.481], [-4.703, -9.051, 12.34], [-7.133, 0.124, 12.568], [-4.945, -1.986, 12.459], [-8.788, -5.69, 12.627], [-2.765, -3.686, 12.544], [-9.63, -8.529, 13.247], [-5.769, -4.912, 13.32], [-1.136, -1.373, 14.137], [-2.855, -5.693, 14.082], [-8.771, -3.776, 14.149], [-6.76, -1.872, 14.169], [-5.015, 0.141, 14.25], [-4.875, -7.564, 14.374], [-6.88, -9.154, 14.612], [-3.876, -10.154, 15.417], [-3.757, -2.687, 15.327], [-7.829, -6.43, 15.62], [-2.688, 0.068, 15.98], [-6.742, -3.718, 16.182], [-2.752, -7.397, 16.237], [-4.721, -5.554, 16.252], [-8.817, -9.369, 16.259], [-0.721, -1.918, 16.406], [-5.884, -0.891, 17.146], [-5.747, -8.286, 17.408], [-1.834, -4.542, 17.226], [-4.79, -3.629, 18.108], [-0.748, 0.082, 18.135], [-8.821, -7.42, 18.159], [-6.753, -5.491, 18.198], [-2.805, -1.721, 18.115], [-10.789, -9.32, 18.129], [-7.778, -2.73, 19.192], [-7.791, -10.377, 18.943], [-3.73, -6.422, 19.171], [-2.795, -3.613, 20.018], [-6.773, 0.113, 20.008], [-6.774, -7.457, 20.028], [-8.765, -5.507, 20.036], [-4.791, -1.757, 20.051], [-4.787, -9.364, 20.008], [-1.848, -0.815, 20.998], [-9.746, -8.467, 20.903], [-5.749, -4.512, 21.047], [-8.86, -3.578, 21.924], [-4.752, 0.131, 21.941], [-4.71, -7.488, 21.89], [-2.786, -5.536, 21.86], [-6.813, -1.712, 21.961], [-6.708, -9.394, 21.937], [-3.76, -2.675, 23.016], [-3.791, -10.276, 22.796], [-7.661, -6.628, 22.67]]}, "structure_relaxed_in_r2scan": {"lattice_angstrom": [[-8.019, 0.0, 0.0], [-4.01, -11.341, 0.0], [-3.058, 1.522, 39.656]], "species": ["Rh", "Rh", "Rh", "Rh", "Rh", "Rh", "La", "La", "La", "As", "Rh", "Rh", "Rh", "Rh", "Rh", "La", "La", "As", "La", "Ga", "As", "Ga", "Ga", "As", "As", "As", "As", "Ga", "Ga", "Ga", "Ga", "Ga", "Ga", "Ga", "As", "Ga", "As", "As", "As", "Ga", "As", "Ga", "As", "Ga", "As", "Ga", "As", "Ga", "As", "Ga", "As", "Ga", "As", "Ga", "As", "Ga", "As", "Ga", "As", "Ga", "As", "Ga", "As", "Ga", "As", "Ga", "As", "Ga", "As", "Ga", "As", "Ga", "As", "Ga", "As", "Ga", "As", "Ga", "As", "Ga", "As", "Ga", "As", "Ga", "As", "Ga", "As", "Ga", "As", "Ga", "As", "Ga", "As", "Ga", "As", "As", "As", "As", "Ga", "As", "Ga", "Ga", "Ga", "Ga", "Ga", "Ga", "As", "As", "As", "Ga", "As", "La", "As", "La", "Ga", "Ga", "As", "Ga", "Ga", "La", "La", "As", "Rh", "Rh", "Rh", "Rh", "Rh", "As", "La", "La", "La", "Rh", "Rh", "Rh", "Rh", "Rh", "Rh", "La", "La", "La", "Rh", "Rh", "Rh", "Rh", "Rh", "Rh", "La", "La", "La", "Rh", "Rh", "Rh", "Rh", "Rh", "Rh", "La", "La", "La", "Rh", "Rh", "Rh", "Rh", "Rh", "Rh", "La", "La", "La"], "cartesian_positions_angstrom": [[-9.762, -7.074, -15.948], [-7.744, -9.005, -15.92], [-5.648, -10.755, -15.886], [-3.906, -5.139, -15.826], [-5.806, -3.255, -15.73], [-7.762, -1.331, -15.658], [-6.811, -6.366, -15.127], [-2.743, -2.259, -14.996], [-10.438, -9.862, -14.929], [-3.507, -6.918, -14.191], [-5.508, -8.789, -14.064], [-9.883, -5.04, -13.972], [-7.568, -10.732, -13.929], [-5.772, -1.361, -13.753], [-7.726, -3.233, -13.72], [-0.864, 0.024, -12.926], [-4.87, -4.195, -12.929], [-7.888, -5.583, -12.542], [-7.841, -8.676, -12.154], [-1.696, -3.234, -12.207], [-3.852, -1.171, -12.231], [-4.795, -7.506, -12.041], [-7.016, -2.089, -11.632], [-9.991, -9.87, -10.194], [-5.877, -10.019, -10.093], [-2.199, -4.242, -10.015], [-6.066, -4.013, -10.004], [-3.969, -0.028, -10.001], [-4.18, -5.83, -10.107], [-8.078, -5.423, -10.034], [-7.783, -0.204, -9.965], [-10.0, -8.548, -8.105], [-5.983, -8.568, -8.072], [-2.051, -2.839, -8.013], [-7.991, -7.083, -8.135], [-5.984, -2.799, -7.933], [-4.008, -1.394, -7.988], [-4.011, -7.112, -8.021], [-8.024, -1.468, -7.928], [-8.019, -5.671, -6.015], [-10.024, -9.924, -6.015], [-4.01, -5.671, -6.015], [-6.015, -9.924, -6.015], [-4.01, 0.0, -6.015], [-6.015, -4.253, -6.015], [0.0, 0.0, -6.015], [-2.005, -4.253, -6.015], [-6.015, -2.835, -4.01], [-8.019, -7.088, -4.01], [-2.005, -2.835, -4.01], [-4.01, -7.088, -4.01], [-6.015, -8.506, -4.01], [-4.01, -1.418, -4.01], [-10.024, -8.506, -4.01], [-8.019, -1.418, -4.01], [-4.01, 0.0, -2.005], [-6.015, -4.253, -2.005], [0.0, 0.0, -2.005], [-2.005, -4.253, -2.005], [-4.01, -5.671, -2.005], [-6.015, -9.924, -2.005], [-8.019, -5.671, -2.005], [-10.024, -9.924, -2.005], [-6.015, -8.506, 0.0], [-4.01, -1.418, 0.0], [-10.024, -8.506, 0.0], [-8.019, -1.418, 0.0], [-2.005, -2.835, 0.0], [-4.01, -7.088, 0.0], [-6.015, -2.835, 0.0], [-8.019, -7.088, 0.0], [-4.01, -5.671, 2.005], [-6.015, -9.924, 2.005], [-8.019, -5.671, 2.005], [-10.024, -9.924, 2.005], [0.0, 0.0, 2.005], [-2.005, -4.253, 2.005], [-4.01, 0.0, 2.005], [-6.015, -4.253, 2.005], [-2.005, -2.835, 4.01], [-4.01, -7.088, 4.01], [-6.015, -2.835, 4.01], [-8.019, -7.088, 4.01], [-10.024, -8.506, 4.01], [-8.019, -1.418, 4.01], [-6.015, -8.506, 4.01], [-4.01, -1.418, 4.01], [0.0, 0.0, 6.015], [-2.005, -4.253, 6.015], [-4.01, 0.0, 6.015], [-6.015, -4.253, 6.015], [-8.019, -5.671, 6.015], [-10.024, -9.924, 6.015], [-4.01, -5.671, 6.015], [-6.015, -9.924, 6.015], [-4.072, -1.496, 7.907], [-3.961, -7.168, 7.919], [-8.036, -7.067, 8.041], [-6.018, -8.472, 8.035], [-8.001, -1.352, 8.137], [-2.006, -2.77, 7.987], [-9.953, -8.551, 8.029], [-6.077, -2.915, 8.04], [-8.157, -11.502, 9.89], [-3.991, -5.721, 9.825], [-7.84, 0.271, 10.139], [-5.903, -9.729, 10.15], [-6.04, -4.449, 9.983], [-2.128, -4.156, 10.008], [-8.162, -5.823, 10.173], [-9.809, -9.713, 10.16], [-7.854, -2.657, 11.349], [-3.565, -6.838, 11.909], [-2.865, 0.131, 12.514], [-4.777, -8.857, 12.413], [-7.245, 0.111, 12.639], [-4.956, -2.024, 12.496], [-8.778, -5.731, 12.676], [-2.757, -3.763, 12.556], [-9.588, -8.607, 13.201], [-5.711, -5.008, 13.316], [-1.106, -1.396, 14.122], [-2.912, -5.792, 14.07], [-8.773, -3.769, 14.149], [-6.752, -1.891, 14.202], [-5.014, 0.111, 14.318], [-4.908, -7.637, 14.609], [-6.91, -9.2, 14.669], [-3.872, -10.168, 15.497], [-3.739, -2.687, 15.34], [-7.857, -6.434, 15.65], [-2.712, 0.067, 16.061], [-6.73, -3.733, 16.185], [-2.698, -7.375, 16.274], [-4.701, -5.51, 16.262], [-8.835, -9.334, 16.302], [-0.73, -1.898, 16.408], [-5.837, -0.874, 17.205], [-5.766, -8.308, 17.474], [-1.817, -4.509, 17.267], [-4.822, -3.592, 18.124], [-0.764, 0.093, 18.182], [-8.814, -7.418, 18.204], [-6.751, -5.487, 18.2], [-2.818, -1.704, 18.165], [-10.791, -9.331, 18.161], [-7.783, -2.698, 19.178], [-7.792, -10.343, 19.03], [-3.722, -6.412, 19.128], [-2.8, -3.634, 20.004], [-6.766, 0.12, 20.044], [-6.763, -7.45, 20.052], [-8.755, -5.49, 20.058], [-4.786, -1.756, 20.071], [-4.769, -9.382, 20.064], [-1.832, -0.819, 21.047], [-9.781, -8.437, 20.916], [-5.761, -4.511, 21.011], [-8.866, -3.548, 21.93], [-4.74, 0.127, 21.969], [-4.719, -7.457, 21.859], [-2.79, -5.525, 21.856], [-6.824, -1.718, 21.98], [-6.722, -9.385, 21.966], [-3.818, -2.676, 22.98], [-3.77, -10.294, 22.805], [-7.681, -6.576, 22.654]]}}], "notes_on_the_results": {"notes": ["in cell 2 the two interfaces together are rich in the semiconductor's anions, as the search could choose among a face's endings and add atoms; a real contact with fewer to draw on could have another barrier", "in all of its cells the two crystals have mixed, so the interface isn't abrupt: the barrier there is that of the mixed layer found, and not of the contact's own crystal and face, and the interface energy includes the heat of that reaction, as far as this thin cell and short search let it go", "the search could add or remove atoms at the chemical potentials given, as if from a reservoir, and the interface energy includes what that gained; had the two crystals been their only source, with pure elements left over, the same cells would give 0.45 J/m², or less if those elements reacted in turn", "the calculated gap is 0.2 to 0.4 eV narrower than the measured one"]}, "run_times": ["structure search with the learned potential PET-MAD, 3 runs (89 to 167 atoms): 657 to 1,139 s each on 16 vCPUs (AMD EPYC).", "r²SCAN relaxation in our DFT code, 3 runs (89 to 167 atoms): 343 to 441 s each on 16 vCPUs (AMD EPYC, Intel Xeon).", "r²SCAN single point in our DFT code (89 atoms): 906 s on 16 vCPUs (Intel Xeon).", "r²SCAN single point in our DFT code, 2 runs (167 atoms): 188 to 261 s each on 60 vCPUs (AMD EPYC)."]}